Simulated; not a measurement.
{"formula": "BaGe2O5", "space_group": "Cmce", "property": "point defect", "of": {"defect": "Cl on O's site", "site": ["O", "8e", 0.25, 0.2536, 0.25]}, "method": {"name": "HSE06 supercell at one k-point, with the atoms held where r²SCAN left them after a search in PBEsol, and corrected for its size", "program": "VASP 6.6.1, with our DFT code for the band gap and the permittivities, and pydefect 0.10.1 for the correction", "known_error": "Twenty donors' levels were 0.13 eV from measured ones on average, but the eight deeper than 0.1 eV were 0.3 off and the worst 1.2."}, "notes": ["Only the nearest neighbours are listed, so longer bonds may be left out.", "The remaining notes are on the crystal's structure and ground state.", "The measured crystal that matches it was made under high pressure, and may be only metastable at normal pressure.", "The gap in r²SCAN is typically 20 to 30% too narrow, by our tests."], "caution": "Some of these results are doubtful; see the notes after them.", "values": {"host_band_gap_eV": 3.91, "stable_charges": [1, 0], "transition_levels": [{"charges": "+1/0", "above_valence_band_eV": 3.88, "below_conduction_band_eV": 0.02, "kind": "shallow donor"}]}, "structure": {"cell": {"a": 5.546, "b": 9.874, "c": 14.359}, "sites": [["Ba", "8f", 0, 0.1629, 0.0806], ["Ge", "8f", 0, -0.0041, 0.359], ["Ge", "8f", 0, 0.1721, 0.8176], ["O", "8e", 0.25, 0.2536, 0.25], ["O", "8f", 0, -0.0055, 0.2386], ["O", "8f", 0, 0.1676, 0.3989], ["O", "16g", 0.2437, 0.0903, 0.9063]], "relaxed_in": "r²SCAN", "starting_structure": "a measured one from the Crystallography Open Database"}, "ground_state": {"method": "r²SCAN", "program": "our DFT code", "energy_above_hull_meV_per_atom": 29, "magnetic_order": "none"}, "notes_on_the_results": {"notes": ["Charges from +1 to −1 were calculated, in a supercell of 96 atoms whose images lie 9.7 Å apart. There, at one mean-value k-point, away from Γ, VASP relaxed ten defect structures with PBEsol, and then, with r²SCAN, the best at each charge that the defect held. A relaxation stops, often at its first step in the second functional, once it is predicted to gain under 4 meV more in the first or 8 meV in the second, and that gain is counted. One that runs out of steps may have up to 50 meV left. The size correction (after Kumagai and Oba) uses a static permittivity of 11.1 to 14.9 by axis. Of three sites it is on the one that is lowest at a charge of +1, by 0.78 and 0.81 eV in PBEsol. Its other charges were started only there, and on another site its levels may differ. Of the four sites that O has, only three were calculated.", "VASP then ran HSE06 on two of the defect's structures and on the perfect cell, with the atoms held. Those are the states that were stable in r²SCAN or might become so, and the hybrid hasn't tested any other charge. The valence-band top is the perfect cell's highest level, moved by r²SCAN's step from its k-point to the true top, and the gap of 3.9 eV is HSE06's by our DFT code.", "As the Fermi level rises through the gap, the defect's charge goes from +1 to 0. (+1/0) is shallow: no deeper state of its electron was found, and a hydrogen-like model with a calculated band mass of 0.32 free-electron masses binds it by roughly 0.024 eV. No negative state was found to be stable in the gap.", "Counting from the valence-band top, the study from r²SCAN's energies, in the same gap, has (+1/0) shallow, about 0.024 eV from the conduction-band bottom by a hydrogen-like model.", "At a charge of +1, it has 2 Ge at 2.30 Å, 4 O at 2.70 to 2.75 Å and 2 Ba at 3.05 Å, where O had 2 Ge at 1.84 Å, 2 O at 2.69 Å and 2 Ba at 2.94 Å, and lies 0.3 Å off the site.", "At a charge of −1 the extra electrons spread widely from each of the search's usual starting structures that settled in PBEsol, whose conduction band lies too low. So three distorted starting structures were relaxed again at a k-point where that band lies 0.78 eV higher. The lowest structure that kept those electrons localised was relaxed in r²SCAN at the usual k-point, and kept them there too.", "A shallow level's depth isn't the hybrid's own, since the model takes its mass and permittivity from the study in r²SCAN. HSE06 often makes so wide a gap too narrow, by a few tenths of an eV or, in the widest, by over 2 eV, so levels may lie further from one edge or both than is given, and one just inside the true gap may be missed."]}, "run_times": {"this_property": ["Our DFT code, r²SCAN single point (32 atoms, 32 k-points): 18 s on 4 vCPUs (AMD EPYC).", "Our DFT code, HSE06 single point (32 atoms, 32 k-points): 2.7 min on 16 vCPUs (AMD EPYC).", "Our DFT code, r²SCAN single point with band energies (32 atoms, 54 k-points, bands at 4 k-points): 33 s on 4 vCPUs (AMD EPYC).", "Our DFT code, r²SCAN DFPT Γ-point phonons, permittivity and Born charges with their ground state (32 atoms, 50 k-points, further k-points of its own for the field's response): 3.4 min on 16 vCPUs (AMD EPYC).", "pydefect, finite-size charge corrections, 14 runs: 2 to 4 s each on 4 vCPUs (AMD EPYC), summing to 34 s.", "Its runs, timed or not, include those on the perfect crystal, and the semilocal search for the defect's structures."]}}